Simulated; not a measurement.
{"material": "amorphous SiO₂/largely crystalline HfO₂ with an oxide layer of 50% Al and 50% Ba", "family": "dipole layers between amorphous silica and largely crystalline hafnia", "design": {"dopant": "Ba", "codopant": "Al", "share": 50}, "added_cations_1e14_per_cm2": {"Al": 3.63, "Ba": 3.63}, "method": "Learned potentials made this structure. NEP89 quenched the two films, and PET-MAD relaxed them, and then, with every mass set to 25 u, melted the middle of the stack at 5000 K, held it at 3200 K for 4.5 ps, cooled it to 1400 K in 9 ps and then to 100 K, and relaxed it. r²SCAN at 500 eV (PAW, Γ point, dipole correction) then relaxed it for up to 12 steps, towards 0.12 eV/Å. Atoms tagged 0 stayed where the potentials put them, and those tagged 2 moved as one body. The undoped stacks' and crystalline oxides' values were calculated beforehand in the DFT code, with the same PAW files. A threshold shift is the vacuum step of a blank, which is the same stack with a layer of HfO₂, less this stack's.", "check_against_measurements": "This method missed its check: for six elements, differences between mean shifts were 0.32 V off, where 0.25 was allowed and predicting no change gives 0.44. That supports a large change's direction, and not its size. The other quantities are unchecked. Measured with Al alone, in other stacks: +40 mV for each 10¹⁴/cm² (Suarez-Segovia et al., IEEE Electron Device Letters), and +0.12 V for 0.56 nm of its oxide (Zheng et al., IEEE Transactions on Electron Devices, 2022). No measured shift was compared for Ba.", "limits": "There is no silicon channel, gate metal or fixed charge, and the layer was put at the interface by hand. The potentials have no explicit long-range electrostatics. PET-MAD's energies favour large dipoles more than r²SCAN's do, so it probably exaggerates differences between layers. The slab's free faces can set its gap. The melt's height is fixed by an assumed volume for each oxide, which the added thickness mostly repeats.", "note": "This is one small glass. Its step scatters from glass to glass by 0.6 to 1.2 V, depending on the layer, so only the mean of many is a prediction. A state's shares are as the DFT code divides it among the atoms, and another division would give other shares.", "zero_of_the_shifts": "The blank only adds HfO₂ to HfO₂, which should shift nothing, yet its vacuum step lies 0.26 ± 0.05 V from that of the stack with no layer, for an unknown cause. So the zero of these shifts is unsure by about that much, and those from the blank were mostly more negative than the measured ones.", "threshold_shift_of_all_cells_V": {"mean": -0.695, "standard_error": 0.081, "cells": 128, "mean_from_the_stack_with_no_layer": -0.43}, "r2SCAN": {"vacuum_step_hafnia_less_silica_eV": -0.026, "slab_gap_eV": 3.769, "highest_filled_state_shares": {"O": 0.94, "Si": 0.0, "Hf": 0.01, "Ba": 0.03, "Al": 0.02}, "lowest_empty_state_shares": {"O": 0.61, "Si": 0.16, "Hf": 0.01, "Ba": 0.21, "Al": 0.01}, "threshold_shift_V": -1.558, "largest_force_left_eV_per_angstrom": 0.096, "dopants": {"Al": {"effective_coordination_number": 4.38, "oxygen_bond_angstrom": 1.807, "share_of_its_oxygens_on_Si": 0.13, "share_of_its_oxygens_on_Hf": 0.73}, "Ba": {"effective_coordination_number": 4.47, "oxygen_bond_angstrom": 2.628, "share_of_its_oxygens_on_Si": 0.35, "share_of_its_oxygens_on_Hf": 0.53}}, "Si_O_Si_bridges": 46, "oxygens_on_one_Si": 4, "O_O_bonds": 0}, "structure_from_the_learned_potentials": {"cell_angstrom": [10.5, 10.5, 29.0], "elements": "O O Si O O O O Si O O O Si O O O Si O Si Si O O O O O O O Si O Si Si O O O Si O O Si O Si O Si O O O O Si O O Si O Si O O O O Si O O Si O O Si Si O O Si Si O Si Si O O O Hf O Hf O Hf Hf Hf Hf Hf O O O O O Hf O O O O O O O Hf O Hf O Hf O Hf O O Hf O Hf O Hf O O O Hf O O O O Hf O O O O O Hf O Hf Hf O O O Hf O Hf O O O O Hf O Hf O O O O Ba O Ba Ba Al O Ba O Al O O O O O Al O Al O", "tags": "011101100111100111110100110110010101000001100110000011000111101100001101111222121222221211121211222122211122121111222122121211211211111122222121111111111111111111", "positions_angstrom": [[8.967, 6.445, 8.192], [9.925, 0.416, 12.707], [1.821, 3.157, 11.724], [5.036, 6.794, 9.723], [9.405, 0.626, 8.078], [8.797, 5.18, 12.825], [9.39, 4.87, 10.34], [9.169, 3.607, 6.323], [5.308, 5.463, 5.364], [5.714, 3.238, 13.509], [8.053, 9.004, 12.523], [6.978, 8.666, 11.428], [3.407, 7.586, 11.585], [7.286, 8.563, 7.956], [1.901, 3.538, 7.605], [0.797, 0.328, 11.836], [8.471, 0.456, 10.504], [2.053, 4.36, 8.949], [9.623, 10.429, 9.488], [2.792, 9.35, 9.627], [4.008, 9.13, 7.445], [3.621, 4.744, 9.188], [6.119, 5.39, 7.797], [0.86, 5.498, 8.865], [6.171, 9.964, 10.733], [7.299, 1.184, 12.899], [3.455, 10.267, 8.44], [9.064, 2.668, 11.657], [2.982, 9.137, 11.22], [6.698, 5.622, 6.245], [3.082, 10.198, 5.283], [0.487, 0.378, 10.244], [2.336, 0.606, 7.616], [8.615, 1.146, 11.973], [7.866, 4.524, 5.898], [1.65, 1.633, 12.222], [9.377, 0.523, 6.451], [7.292, 7.122, 5.889], [1.704, 3.716, 6.002], [3.676, 7.601, 5.149], [1.979, 0.696, 6.022], [1.589, 9.412, 12.072], [5.876, 7.623, 12.103], [3.804, 6.419, 7.329], [4.608, 0.813, 8.963], [4.855, 3.511, 12.148], [5.188, 2.242, 11.123], [8.884, 2.026, 5.999], [8.414, 7.812, 8.866], [9.402, 3.874, 7.908], [4.685, 5.792, 8.52], [0.396, 0.261, 5.874], [1.79, 3.299, 10.141], [3.233, 3.529, 12.456], [2.661, 4.949, 5.44], [9.754, 5.168, 8.813], [0.123, 4.007, 5.641], [0.644, 4.104, 12.323], [6.883, 2.2, 14.145], [5.006, 5.124, 11.757], [7.668, 7.672, 10.293], [7.172, 8.71, 6.322], [9.504, 4.212, 11.833], [3.902, 10.449, 11.573], [8.358, 9.813, 5.953], [4.127, 9.036, 5.828], [3.829, 6.07, 5.746], [2.122, 2.226, 5.446], [4.812, 6.709, 11.32], [5.051, 0.651, 10.606], [5.762, 9.239, 5.656], [9.658, 8.826, 9.196], [7.307, 4.117, 16.578], [7.357, 3.39, 18.45], [5.671, 2.175, 18.143], [3.829, 9.465, 22.316], [0.327, 5.584, 23.796], [2.076, 1.629, 23.419], [3.721, 8.642, 18.374], [7.324, 4.221, 22.326], [5.475, 5.996, 19.714], [2.077, 6.881, 23.424], [9.067, 5.631, 21.844], [7.329, 8.029, 23.851], [9.065, 0.38, 21.833], [0.327, 8.027, 23.847], [3.871, 9.768, 20.038], [0.326, 4.218, 22.321], [7.293, 9.772, 20.195], [10.454, 8.423, 16.281], [7.34, 1.855, 20.046], [5.58, 8.351, 22.035], [10.36, 3.54, 16.326], [2.076, 5.63, 21.841], [7.255, 7.072, 19.796], [0.354, 8.532, 18.374], [7.324, 2.776, 23.848], [7.326, 9.467, 22.316], [9.073, 3.105, 22.032], [9.065, 5.986, 19.787], [9.076, 8.351, 22.032], [0.326, 9.466, 22.317], [7.321, 0.334, 23.79], [0.359, 7.061, 19.875], [7.306, 8.609, 18.364], [0.36, 9.771, 20.169], [9.072, 1.63, 23.418], [5.575, 3.104, 22.035], [1.944, 0.738, 19.777], [5.578, 5.633, 21.842], [3.801, 1.776, 19.831], [3.782, 7.066, 19.948], [0.242, 3.341, 18.401], [2.143, 7.434, 18.083], [3.828, 0.331, 23.789], [2.078, 3.101, 22.029], [0.327, 2.774, 23.842], [9.03, 0.706, 19.732], [5.574, 0.381, 21.831], [3.827, 8.026, 23.846], [7.221, 4.56, 20.144], [2.077, 8.351, 22.032], [5.431, 7.579, 18.055], [5.578, 6.88, 23.429], [1.393, 0.952, 15.508], [3.781, 3.257, 18.435], [5.574, 1.627, 23.419], [9.107, 7.289, 18.162], [5.258, 4.77, 18.125], [0.318, 0.334, 23.789], [5.688, 0.753, 19.76], [6.112, 10.276, 17.997], [2.086, 5.915, 19.675], [9.093, 9.851, 18.234], [1.868, 10.017, 18.109], [0.25, 1.848, 19.951], [7.323, 5.584, 23.806], [9.075, 6.881, 23.428], [3.823, 2.773, 23.848], [3.827, 4.218, 22.323], [2.074, 0.378, 21.836], [1.918, 2.022, 18.09], [3.826, 5.583, 23.798], [3.779, 4.486, 20.194], [9.789, 7.391, 13.164], [3.968, 10.091, 16.774], [1.974, 3.274, 15.047], [9.442, 0.519, 15.79], [9.087, 7.354, 16.391], [2.097, 4.543, 18.124], [5.973, 6.138, 15.874], [8.998, 5.944, 15.412], [8.835, 4.189, 15.68], [8.979, 2.082, 18.13], [7.529, 8.171, 16.35], [9.107, 4.629, 18.381], [0.388, 4.527, 20.17], [6.318, 1.297, 15.353], [5.268, 0.94, 16.73], [8.287, 2.9, 14.526], [2.521, 0.713, 16.777], [3.815, 2.111, 16.536]]}, "structure_after_r2SCAN": {"cell_angstrom": [10.5, 10.5, 29.0], "elements": "O O Si O O O O Si O O O Si O O O Si O Si Si O O O O O O O Si O Si Si O O O Si O O Si O Si O Si O O O O Si O O Si O Si O O O O Si O O Si O O Si Si O O Si Si O Si Si O O O Hf O Hf O Hf Hf Hf Hf Hf O O O O O Hf O O O O O O O Hf O Hf O Hf O Hf O O Hf O Hf O Hf O O O Hf O O O O Hf O O O O O Hf O Hf Hf O O O Hf O Hf O O O O Hf O Hf O O O O Ba O Ba Ba Al O Ba O Al O O O O O Al O Al O", "tags": "011101100111100111110100110110010101000001100110000011000111101100001101111222121222221211121211222122211122121111222122121211211211111122222121111111111111111111", "positions_angstrom": [[8.967, 6.445, 8.192], [9.903, 0.466, 12.701], [1.837, 3.136, 11.68], [5.011, 6.85, 9.677], [9.405, 0.626, 8.078], [9.001, 5.287, 12.913], [9.362, 4.89, 10.338], [9.169, 3.607, 6.323], [5.308, 5.463, 5.364], [5.675, 3.367, 13.407], [8.031, 9.076, 12.5], [6.975, 8.686, 11.408], [3.396, 7.614, 11.577], [7.286, 8.563, 7.956], [1.901, 3.538, 7.605], [0.776, 0.352, 11.842], [8.454, 0.559, 10.511], [2.051, 4.356, 8.949], [9.59, 10.462, 9.511], [2.784, 9.365, 9.627], [4.008, 9.13, 7.445], [3.62, 4.746, 9.182], [6.119, 5.39, 7.797], [0.86, 5.498, 8.865], [6.177, 9.975, 10.689], [7.285, 1.259, 12.961], [3.455, 10.267, 8.44], [9.03, 2.754, 11.73], [2.975, 9.17, 11.224], [6.698, 5.622, 6.245], [3.082, 10.198, 5.283], [0.468, 0.381, 10.25], [2.336, 0.606, 7.616], [8.586, 1.22, 12.004], [7.866, 4.524, 5.898], [1.669, 1.63, 12.197], [9.377, 0.523, 6.451], [7.292, 7.122, 5.889], [1.704, 3.716, 6.002], [3.676, 7.601, 5.149], [1.979, 0.696, 6.022], [1.584, 9.441, 12.08], [5.864, 7.654, 12.075], [3.804, 6.419, 7.329], [4.608, 0.813, 8.963], [4.83, 3.561, 12.056], [5.188, 2.262, 11.074], [8.884, 2.026, 5.999], [8.414, 7.812, 8.866], [9.402, 3.874, 7.908], [4.685, 5.792, 8.52], [0.396, 0.261, 5.874], [1.795, 3.251, 10.092], [3.229, 3.57, 12.379], [2.661, 4.949, 5.44], [9.754, 5.168, 8.813], [0.123, 4.007, 5.641], [0.688, 4.12, 12.249], [6.753, 2.342, 14.131], [4.984, 5.168, 11.656], [7.656, 7.67, 10.285], [7.172, 8.71, 6.322], [9.548, 4.284, 11.852], [3.918, 10.461, 11.567], [8.358, 9.813, 5.953], [4.127, 9.036, 5.828], [3.829, 6.07, 5.746], [2.122, 2.226, 5.446], [4.802, 6.756, 11.276], [5.057, 0.664, 10.594], [5.762, 9.239, 5.656], [9.626, 8.855, 9.216], [6.956, 4.382, 16.461], [6.973, 3.765, 18.382], [5.278, 2.539, 18.064], [3.424, 9.905, 22.248], [-0.078, 6.024, 23.728], [1.671, 2.068, 23.351], [3.327, 9.012, 18.324], [6.919, 4.661, 22.258], [5.09, 6.393, 19.649], [1.672, 7.321, 23.356], [8.662, 6.071, 21.776], [6.924, 8.469, 23.783], [8.659, 0.82, 21.765], [-0.079, 8.466, 23.779], [3.459, 10.182, 19.961], [-0.079, 4.658, 22.253], [6.901, 10.186, 20.122], [10.081, 8.696, 16.174], [6.954, 2.263, 19.957], [5.174, 8.79, 21.967], [10.053, 3.988, 16.289], [1.67, 6.07, 21.773], [6.863, 7.478, 19.741], [-0.043, 8.897, 18.335], [6.919, 3.216, 23.78], [6.921, 9.907, 22.248], [8.668, 3.544, 21.964], [8.665, 6.365, 19.726], [8.67, 8.791, 21.964], [-0.08, 9.906, 22.25], [6.916, 0.774, 23.722], [-0.039, 7.467, 19.825], [6.902, 8.99, 18.307], [-0.035, 10.178, 20.094], [8.667, 2.07, 23.35], [5.17, 3.544, 21.967], [1.563, 1.128, 19.704], [5.173, 6.073, 21.774], [3.413, 2.192, 19.77], [3.387, 7.48, 19.878], [-0.134, 3.739, 18.341], [1.736, 7.811, 18.026], [3.423, 0.771, 23.721], [1.673, 3.541, 21.961], [-0.078, 3.214, 23.774], [8.649, 1.1, 19.654], [5.168, 0.821, 21.763], [3.422, 8.465, 23.778], [6.828, 4.972, 20.076], [1.672, 8.791, 21.964], [5.036, 7.948, 17.99], [5.173, 7.32, 23.361], [1.038, 1.278, 15.425], [3.413, 3.646, 18.365], [5.169, 2.067, 23.351], [8.716, 7.656, 18.104], [4.94, 5.123, 18.066], [-0.087, 0.773, 23.721], [5.302, 1.151, 19.694], [5.729, 10.649, 17.937], [1.697, 6.311, 19.612], [8.714, 10.209, 18.17], [1.464, 10.392, 18.03], [-0.125, 2.25, 19.873], [6.918, 6.024, 23.738], [8.67, 7.321, 23.36], [3.418, 3.213, 23.78], [3.422, 4.657, 22.255], [1.668, 0.818, 21.768], [1.56, 2.399, 17.999], [3.421, 6.023, 23.73], [3.396, 4.907, 20.109], [9.786, 7.599, 13.358], [3.588, 10.477, 16.729], [1.587, 3.59, 14.97], [9.121, 0.756, 15.767], [8.672, 7.695, 16.345], [1.732, 4.93, 18.06], [5.688, 6.441, 15.803], [8.526, 6.281, 15.37], [8.503, 4.501, 15.612], [8.611, 2.453, 18.045], [7.14, 8.537, 16.3], [8.701, 5.0, 18.318], [-0.004, 4.945, 20.09], [6.057, 1.507, 15.312], [4.906, 1.298, 16.661], [8.114, 3.093, 14.538], [2.156, 1.089, 16.712], [3.463, 2.485, 16.42]]}, "run_times": ["melt and quench of 2 cells with the learned potential PET-MAD, 64 runs (162 atoms): 2,515 to 5,271 s each on 4 vCPUs (AMD EPYC, Intel Xeon).", "r²SCAN relaxation, 128 runs (162 atoms): 84 to 915 s each on 16 vCPUs (AMD EPYC, Intel Xeon).", "HSE06 single point, 4 runs (162 atoms): 379 to 1,149 s each on 16 vCPUs (AMD EPYC, Intel Xeon)."]}